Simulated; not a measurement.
{"formula": "YScIn2", "space_group": "Pmmm", "property": "Bader charges", "method": {"name": "r²SCAN, with Bader's analysis of the density", "program": "our DFT code", "known_error": "In our tests on over 100 crystals, our DFT code's and VASP's mean charges of an element differed by 0.01 e in the median, and by about 0.3 e at most, in perchlorates, where our DFT code's match a calculation with all the electrons."}, "notes": ["A Bader charge is not an oxidation state: in a salt it's usually smaller, and in an alloy it also counts how the atoms share the space.", "Our own script averages the atoms' charges, and gives any maximum of the density on a bond between two like atoms of a non-metal or metalloid to those atoms.", "Electrons between the atoms, as in an electride, count as an atom's unless the density has a maximum there.", "The remaining notes are on the crystal's structure and ground state.", "r²SCAN can give a metal moments that are too large, or that the real one lacks, and can choose the wrong order."], "caution": "The crystal's structure or ground state is in some doubt; see the notes after the results.", "values": {"mean_charges_e": {"Y": 1.3, "Sc": 1.31, "In": -1.31}, "mean_basin_volumes_Å3": {"Y": 18.6, "Sc": 13.9, "In": 32.4}}, "structure": {"cell": {"a": 3.314, "b": 4.334, "c": 6.776}, "sites": [["Y", "1a", 0, 0, 0], ["Sc", "1c", 0, 0, 0.5], ["In", "2t", 0.5, 0.5, 0.2692]], "relaxed_in": "r²SCAN", "starting_structure": "a calculated one from the Alexandria database"}, "ground_state": {"method": "r²SCAN", "program": "our DFT code", "energy_above_hull_meV_per_atom": 15, "magnetic_order": "antiferromagnetic"}, "notes_on_the_results": {"notes": ["The remaining notes are on the crystal's structure and ground state.", "Learned potentials relaxed some other structures of this formula and put them higher, and DFT didn't calculate them, so one may still be lower."]}, "run_times": {"this_property": ["Our DFT code, r²SCAN single point with Bader charges (8 atoms, 1,152 k-points, spin-polarised): 40 s on 16 vCPUs (AMD EPYC)."]}}